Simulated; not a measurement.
{"formula": "WCo3Ni4", "space_group": "I4/mmm", "property": "orbital make-up of the electronic states", "method": {"name": "r²SCAN, with Löwdin's projections of the states", "program": "our DFT code", "known_error": "In our tests on 61 crystals, our DFT code and VASP agreed within 0.05 eV on a centre and 1 point on a share nine times in ten, but another choice of orbitals often changes a share by 10 to 60% of itself, and typically moves a centre by 0.1 eV, or by 0.3 for an early metal's d and 0.7 for a metal's p."}, "notes": ["Our DFT code projects the states on free atoms' orbitals, made orthogonal by Löwdin's method, and our own script averages over energy, so counts and shares are approximate.", "A shell's centre is the mean energy of the middle 80% of its filled states, over all its element's atoms, and its marks are the means around their 10% and 90% points. Its count includes its share of the bonds, so a formally empty shell has one too.", "Energies are from the Fermi level, and states are counted down to −12 eV, or −17 for W 5d. A shell may have gaps between its marks, so its centre is a mean and needn't be a level. Weight in a distant band can pull a mark far out, and the centre too.", "Densities of states are of both spins, and are converged to about 5%, except beside narrow peaks and in dips. Those at the Fermi level are averaged over about 0.1 eV, so beside a steep edge they take in its tail.", "The rest of the states lies in shells that aren't named, such as most elements' outer s, or in no orbital, as between the atoms. Most metals' empty p shells aren't projected on, so their neighbours' counts and shares take in part of that weight.", "These states are calculated without spin–orbit coupling, which would split W 5d.", "The remaining notes are on the crystal's structure and ground state.", "r²SCAN puts the magnetic metals Cr, Fe and Co too low in energy beside many of their compounds, so one that has been made can seem unstable, most of all where that element is among its competing phases.", "r²SCAN can give a metal moments that are too large, or that the real one lacks, and can choose the wrong order."], "structure": {"cell": {"a": 3.484, "c": 14.738}, "sites": [["W", "2a", 0, 0, 0], ["Co", "2b", 0, 0, 0.5], ["Co", "4e", 0, 0, 0.2524], ["Ni", "8g", 0, 0.5, 0.1262]], "relaxed_in": "r²SCAN", "starting_structure": "a calculated one from the Alexandria database"}, "values": {"filled_shells": {"W 5d": {"electrons_per_atom": 5.1, "centre_eV": -3.87, "lower_mark_eV": -5.8, "upper_mark_eV": -1.0}, "Co 3d": {"electrons_per_atom": 7.7, "centre_eV": -2.78, "lower_mark_eV": -4.9, "upper_mark_eV": -0.8}, "Ni 3d": {"electrons_per_atom": 8.8, "centre_eV": -2.48, "lower_mark_eV": -4.5, "upper_mark_eV": -1.1}}, "states_at_the_fermi_level_per_eV_per_atom": 0.71, "mean_states_per_eV_per_atom_in_ranges_from_the_fermi_level": {"−1.5 to 0 eV": 1.22, "−0.3 to 0 eV": 0.79, "0 to 0.3 eV": 0.8, "0 to 1.5 eV": 0.94}, "shares_at_the_fermi_level_percent": {"Co 3d": 46, "Ni 3d": 33, "W 5d": 11, "the rest": 9}, "states_at_the_fermi_level_per_eV_per_atom_of_its_element": {"W 5d": 0.65, "Co 3d": 0.88, "Ni 3d": 0.48}}, "ground_state": {"method": "r²SCAN", "program": "our DFT code", "energy_above_hull_meV_per_atom": 90, "magnetic_order": "ferromagnetic"}, "notes_on_the_results": {"notes": ["Within 1.5 eV of the Fermi level the density of states, per eV and atom and averaged over about 0.1 eV, is highest (2.22) at the lower end of that range. Within 1.5 eV of the Fermi level it is lowest (0.57) at +1.40 eV."]}, "run_times": {"this_property": ["Our DFT code, r²SCAN single point with density of states (8 atoms, 11×11×11 k-mesh, 19×19×19 k-mesh for the density of states, spin-polarised): 63 s on 16 vCPUs (AMD EPYC)."]}}